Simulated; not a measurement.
{"formula": "AlCrTiO6", "space_group": "P4_2nm", "property": "electric field gradients and quadrupole couplings", "method": {"name": "r²SCAN+U (U = 1 eV on Cr and 1.4 eV on Ti)", "program": "dft", "known_error": "In our tests on 74 crystals, none a known magnet or with a U, 83 quadrupole couplings lay typically 10% from the measured ones, but small ones can be far off, and in four salts with nearly degenerate d orbitals Fe's Mössbauer splittings were mostly 1.6 to 3 times too large."}, "notes": ["The gradients are for atoms at rest. Vzz is the tensor's principal value of largest size. A coupling is the size of eQVzz/h, for the isotope's tabulated quadrupole moment Q (Stone, IAEA, INDC(NDS)-0833, 2021). A site's number counts its element's sites in the structure's order.", "The gradients are those of the magnetic state, whose order, uneven filling of the orbitals or slight distortion can give a site a gradient or an asymmetry that the structure's symmetry forbids. Where it makes a site's atoms differ, the largest is given. An NQR line leaves out the hyperfine field of that order, which would split it.", "The remaining notes are on the crystal's structure and ground state.", "r²SCAN+U can choose the wrong magnetic order, or give one to a crystal that really has none."], "caution": "Some of these results are doubtful; see the notes after them.", "structure": {"cell": {"a": 4.441, "c": 8.698}, "sites": [["Al", "2a", 0, 0, 0], ["Cr", "2a", 0, 0, 0.3296], ["Ti", "2a", 0, 0, 0.6598], ["O", "4c", 0.1904, 0.1904, 0.17], ["O", "4c", 0.2004, 0.2004, 0.4987], ["O", "4c", 0.2077, 0.2077, 0.84]], "relaxed_in": "r²SCAN+U (U = 1 eV on Cr and 1.4 eV on Ti)", "starting_structure": "a calculated one from the Alexandria database"}, "values": {"sites": {"Al": {"Vzz_1e21_V_per_m2": 0.5, "asymmetry": 0.77, "Vzz_axis": "at right angles to c", "isotope": "27Al", "quadrupole_coupling_size_MHz": 1.79, "highest_NQR_line_MHz": 0.492}, "Cr": {"Vzz_1e21_V_per_m2": 6.31, "asymmetry": 0.07, "isotope": "53Cr", "quadrupole_coupling_size_MHz": 22.9, "highest_NQR_line_MHz": 11.4}, "Ti": {"Vzz_1e21_V_per_m2": 2.41, "asymmetry": 0.32, "isotope": "49Ti", "quadrupole_coupling_size_MHz": 14.4, "highest_NQR_line_MHz": 3.06}, "O1": {"Vzz_1e21_V_per_m2": 3.44, "asymmetry": 0.01, "isotope": "17O", "quadrupole_coupling_size_MHz": 2.13, "highest_NQR_line_MHz": 0.639}, "O2": {"Vzz_1e21_V_per_m2": 4.0, "asymmetry": 0.77, "isotope": "17O", "quadrupole_coupling_size_MHz": 2.48, "highest_NQR_line_MHz": 0.681}, "O3": {"Vzz_1e21_V_per_m2": 4.31, "asymmetry": 0.12, "isotope": "17O", "quadrupole_coupling_size_MHz": 2.67, "highest_NQR_line_MHz": 0.797}}}, "ground_state": {"method": "r²SCAN+U", "program": "dft", "energy_above_hull_meV_per_atom": 99, "magnetic_order": "ferromagnetic", "kind_of_order_is_decided_in_this_method": false}, "notes_on_the_results": {"notes": ["By Löwdin's projections, Al's p orbital along the axis of Vzz holds 0.42 electrons, and the two across it 0.44 each on average. These counts move charge from anions to cations, so they compare only between sites with like neighbours, and to about 0.03 electron. In our tests an imbalance of under 0.2 electron followed the gradient poorly.", "At Cr, Ti, O1, O2 and O3, a coarser mesh of k-points may change the gradient by up to a quarter, or by 0.04 × 10²¹ V/m² where it is small.", "The remaining notes are on the crystal's structure and ground state.", "The magnetic order is undecided, since the lowest states are too close to rank with confidence.", "The electrons with a U may settle in several states, and this is the lowest that a search found in this cell.", "The crystal comes out as a metal with its U, which suits insulators: a U favours moments, and an order of charges or orbitals that would open a gap can be missed."]}, "run_times": {"this_property": ["r²SCAN+U single point with electric field gradients, 2 runs (18 atoms, spin-polarised): 35 s (512 k-points) and 2.3 min (1,000 k-points) on 16 vCPUs.", "r²SCAN+U single point (18 atoms, 512 k-points, spin-polarised): 44 s on 16 vCPUs (AMD EPYC).", "Together these used 58 vCPU-minutes."]}}